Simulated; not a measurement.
{"formula": "Sc6MnRu5", "space_group": "Immm", "property": "electric field gradients and quadrupole couplings", "method": {"name": "r²SCAN", "program": "dft", "known_error": "In our tests on 74 crystals, none a known magnet or with a U, 83 quadrupole couplings lay typically 10% from the measured ones, but small ones can be far off, and in four salts with nearly degenerate d orbitals Fe's Mössbauer splittings were mostly 1.6 to 3 times too large."}, "notes": ["The gradients are for atoms at rest. Vzz is the tensor's principal value of largest size. A coupling is the size of eQVzz/h, for the isotope's tabulated quadrupole moment Q (Stone, IAEA, INDC(NDS)-0833, 2021). A site's number counts its element's sites in the structure's order.", "The gradients are those of the magnetic state, whose order, uneven filling of the orbitals or slight distortion can give a site a gradient or an asymmetry that the structure's symmetry forbids. Where it makes a site's atoms differ, the largest is given. An NQR line leaves out the hyperfine field of that order, which would split it.", "The remaining notes are on the crystal's structure and ground state.", "r²SCAN can give a metal moments that are too large, or that the real one lacks, and can choose the wrong order."], "caution": "Some of these results are doubtful; see the notes after them.", "values": {"sites": {"Sc1": {"Vzz_1e21_V_per_m2": 1.31, "asymmetry": 0.88, "Vzz_axis": "along a", "isotope": "45Sc", "quadrupole_coupling_size_MHz": 6.98, "highest_NQR_line_MHz": 1.37}, "Sc2": {"Vzz_1e21_V_per_m2": 1.02, "asymmetry": 0.26, "Vzz_axis": "along its bonds to Mn and Ru", "isotope": "45Sc", "quadrupole_coupling_size_MHz": 5.41, "highest_NQR_line_MHz": 1.15}, "Mn": {"Vzz_1e21_V_per_m2": 1.63, "asymmetry": 0.13, "isotope": "55Mn", "quadrupole_coupling_size_MHz": 13.0, "highest_NQR_line_MHz": 3.88}, "Ru1": {"Vzz_1e21_V_per_m2": 2.98, "asymmetry": 0.96, "isotope": "101Ru", "quadrupole_coupling_size_MHz": 33.1, "highest_NQR_line_MHz": 8.82}, "Ru2": {"Vzz_1e21_V_per_m2": 1.28, "asymmetry": 0.2, "isotope": "101Ru", "quadrupole_coupling_size_MHz": 14.3, "highest_NQR_line_MHz": 4.25}, "Ru3": {"Vzz_1e21_V_per_m2": 0.67, "asymmetry": 0.28, "isotope": "101Ru", "quadrupole_coupling_size_MHz": 7.5, "highest_NQR_line_MHz": 2.22}}}, "structure": {"cell": {"a": 4.546, "b": 6.458, "c": 13.618}, "sites": [["Sc", "4g", 0, 0.2637, 0], ["Sc", "8l", 0, 0.2427, 0.3281], ["Mn", "2b", 0, 0.5, 0.5], ["Ru", "2c", 0.5, 0.5, 0], ["Ru", "4i", 0, 0, 0.1595], ["Ru", "4j", 0.5, 0, 0.3322]], "relaxed_in": "r²SCAN", "starting_structure": "a calculated one from the Alexandria database"}, "ground_state": {"method": "r²SCAN", "program": "dft", "energy_above_hull_meV_per_atom": 0, "magnetic_order": "antiferromagnetic"}, "notes_on_the_results": {"notes": ["At Mn, Ru1, Ru2 and Ru3, a coarser mesh of k-points may change the gradient by up to a quarter, or by 0.04 × 10²¹ V/m² where it is small.", "Where the asymmetry is near 1, Vzz's sign and axis say little."]}, "run_times": {"this_property": ["r²SCAN single point with electric field gradients, 2 runs (24 atoms, spin-polarised): 75 s (288 k-points) and 2.1 min (540 k-points) on 16 vCPUs (AMD EPYC)."]}}